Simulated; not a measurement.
{"formula": "Na2Li(NH2)3", "space_group": "P4_2/m", "property": "point defect", "of": {"defect": "Na vacancy", "site": ["Na", "2a", 0, 0, 0]}, "method": {"name": "r²SCAN supercell at one k-point, searched from several starting structures in PBEsol, corrected for its size, and set against HSE06's band edges", "program": "VASP 6.6.1, with our DFT code for the band edges and the permittivity, and pydefect 0.10.1 for the correction", "known_error": "This sort of defect wasn't checked systematically, but donors' levels deeper than 0.1 eV were 0.4 eV from measured ones on average, and anion vacancies' 0.6 eV, and localised holes were up to 0.8 eV too deep; formation energies were 0.5 eV off for Schottky and Frenkel pairs, nearly all in halides, and a like calculation of neutral oxygen vacancies was 0.8 eV off."}, "notes": ["The remaining notes are on the crystal's structure and ground state.", "The gap in r²SCAN is typically 20 to 30% too narrow, by our tests."], "caution": "Some of these results are doubtful; see the notes after them.", "structure": {"cell": {"a": 6.2, "c": 10.866}, "sites": [["Na", "2a", 0, 0, 0], ["Na", "2f", 0.5, 0.5, 0.25], ["Na", "4i", 0, 0.5, 0.1425], ["Li", "4j", 0.3578, 0.3473, 0], ["N", "4j", 0.2742, 0.6607, 0], ["N", "8k", 0.2015, 0.7236, 0.3389], ["H", "8k", 0.0557, 0.6554, 0.3586], ["H", "8k", 0.1652, 0.1627, 0.2266], ["H", "8k", 0.2432, 0.3082, 0.4263]], "relaxed_in": "r²SCAN", "starting_structure": "a calculated one from the Materials Project"}, "values": {"host_band_gap_eV": 3.99, "stable_charges": [0, -1], "further_charges_may_be_stable": true, "transition_levels": [{"charges": "0/-1", "above_valence_band_eV": 1.33, "below_conduction_band_eV": 2.66, "kind": "hole localised at the defect"}], "formation_energy_with_fermi_level_at_valence_band_top_eV": {"0": 1.99, "-1": 3.32}, "formation_energy_with_fermi_level_in_mid_gap_eV": 1.32, "growth_for_these_energies": {"chemical_potentials_from_elements_at_0_K_eV": {"Na": -0.46}, "in_equilibrium_with": ["solid NH₃ from the Materials Project", "solid NaH from the Materials Project", "solid LiNH₂ from the Materials Project"]}, "opposite_growth": {"chemical_potentials_from_elements_at_0_K_eV": {"Na": -0.05}, "in_equilibrium_with": ["solid NaH from the Materials Project", "solid LiNH₂ from the Materials Project", "solid Li₂NH from the Materials Project"], "adds_to_formation_energy_eV": 0.41}, "unpaired_electrons": {"0": 1, "-1": 0}, "capture_of_a_carrier": {"charge_before": 0, "captures": "electron", "zero_phonon_line_eV": 2.66, "relaxation_energy_eV": 1.28, "mean_phonon_energy_meV": 56, "huang_rhys_factor": 22.8, "classical_barrier_to_nonradiative_capture_eV": 0.37, "emission_peak_if_radiative_eV": 1.38, "emission_width_at_300_K_eV": 0.71}}, "ground_state": {"method": "r²SCAN", "program": "our DFT code", "energy_above_hull_meV_per_atom": 0, "magnetic_order": "none"}, "notes_on_the_results": {"notes": ["Charges from +1 to −1 were calculated, in a supercell of 96 atoms whose images lie 8.8 Å apart. There, at one mean-value k-point, away from Γ, VASP relaxed seven defect structures with PBEsol, and then, with r²SCAN, the best at each charge that the defect held. A relaxation stops, often at its first step in the second functional, once it is predicted to gain under 4 meV more in the first or 8 meV in the second, and that gain is counted. One that runs out of steps may have up to 50 meV left. The size correction (after Kumagai and Oba) uses a static permittivity of 14.7 to 16.1 by axis. Of two sites it is on the one that is lowest at a charge of −1, by 0.07 eV in PBEsol. Its other charges were started only there, and on another site its levels may differ.", "Aligned by the mean electrostatic potential, HSE06's valence-band top lies 0.65 eV below r²SCAN's, and its conduction-band bottom 0.21 eV above r²SCAN's, whose gap is 3.13 eV with the supercell's settings. Unless it is said below, a deep level stays put while those edges move, so its depth changes by that edge's shift.", "At the level (0/−1) the hole is localised on a single N (one with 2 H, 2 Li and 2 Na neighbours). Its energy is taken from the orbital that it empties, in the distorted cell with that orbital filled, since r²SCAN would spread it out, and moves with the valence-band top from r²SCAN to HSE06. It isn't known whether the defect can turn positive, since no starting structure put a second hole into the first one's distortion.", "At a charge of −1, its 12 nearest H (at first 2.56 to 2.85 Å away) move by 0.1 to 0.3 Å inwards, its 6 nearest N (at first 2.70 to 2.75 Å away) move about 0.15 Å outwards, and its 2 nearest Li (at first 3.09 Å away) move by under 0.05 Å on average. At a charge of 0 the defect has the localised hole. 80% of its orbital is on one N, with 7% on another N nearby. The first N's 2 bonds to H, of 1.02 Å, hardly change, its 2 bonds to Li, of 2.01 to 2.15 Å, lengthen by between 0.10 and 0.43 Å, and its 2 bonds to Na, of 2.55 Å, lengthen by between 0.09 and 0.12 Å. The N moves 0.19 Å relative to those neighbours.", "By these energies the crystal can't form from H₂ and N₂ at 1000 K and 1 bar (−0.71 eV for H and −1.03 eV for N), so the growth that needs the least of those gases is taken, whether or not it is the best.", "At a charge of 0 the defect can capture an electron from the conduction-band bottom, which frees 2.66 eV. The atoms then move, by 2.1 amu^½ Å in mass-weighted distance, and give 1.28 eV to phonons, so the emission peaks at 1.38 eV. Of that relaxation, 0.58 eV is the correction for the cell's size, mostly for the ions' polarisation beyond it. The motion and its forces are only those within the cell. By the forces that set off that motion, the phonons' mean energy is 56 meV, and so the Huang–Rhys factor is 23. That makes the band 0.63 eV wide at half its height in the cold, and 0.71 eV at 300 K. The two states' parabolas cross 0.37 eV up, which is the classical barrier to capture without light. Any error in HSE06's gap passes into these energies. Stiff modes rule the phonons' mean energy, so the Huang–Rhys factor is a lower bound. In our tests in GaN, this method's emission peaks were 0.15 to 0.9 eV too low.", "It didn't settle on every site, so a lower one may have been missed.", "With the Fermi level at the valence-band top, Li on Na's site and a distant vacancy of Li together cost 1.0 eV less, so there this vacancy may turn into such a pair. By this method a hole also traps itself in the perfect crystal, by 0.92 eV, so no more than the rest of its depth binds it to the defect.", "With the Fermi level less than 0.67 eV below the conduction-band bottom its energy is below zero, so it would form until it had pushed the Fermi level back.", "HSE06 often makes so wide a gap too narrow, by a few tenths of an eV or, in the widest, by over 2 eV, so levels may lie further from one edge or both than is given, and one just inside the true gap may be missed. The edges' error also passes into the formation energies of charged states, and of those with a shallow or localised carrier."]}, "run_times": {"this_property": ["Our DFT code, r²SCAN single point (48 atoms, 36 k-points): 14 s on 4 vCPUs (Intel Xeon).", "Our DFT code, HSE06 single point with band energies (48 atoms, 18 k-points, bands at 1 k-point): 89 s on 16 vCPUs (Intel Xeon).", "Our DFT code, r²SCAN single point with band energies (48 atoms, 75 k-points, bands at 4 k-points): 7 s on 16 vCPUs (Intel Xeon).", "Our DFT code, r²SCAN DFPT Γ-point phonons, permittivity and Born charges with their ground state (48 atoms, 36 k-points, further k-points of its own for the field's response): 76 s on 16 vCPUs (AMD EPYC).", "pydefect, finite-size charge corrections, 9 runs: 2 to 5 s each on 4 vCPUs, summing to 25 s.", "Its runs, timed or not, include those on the perfect crystal, and any on an element, but not those behind its hull of competing phases."]}}